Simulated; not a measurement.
{"formula": "IrAuIn3", "space_group": "P2", "property": "relaxed structure and formation energy", "method": {"name": "r²SCAN", "program": "dft", "known_error": "On alloys and other crystals with few anions or none in our tests, it missed measured formation enthalpies by 0.05 eV per atom and volumes by 1.5% on average. Its competing phases and elements may have used any of our builds. Put on one zero, their energies agreed within 0.13 meV per atom in nine of ten, but about one magnetic run in fifty ended in another state."}, "notes": ["The values with spin–orbit coupling rest on a further run, with no atom moved. All the others leave it out.", "The hull is built from a list of measured and predicted phases of these elements, in the same method. Most of those were relaxed by a learned potential and then loosely by DFT, which in a few left the potential's cell as it was.", "In our tests the cohesive energies of 22 transition metals missed by 0.4 eV per atom on average, and a compound carries its elements' errors in proportion.", "The states at the Fermi level are averaged over about 0.1 eV.", "A label such as In1 counts that element's sites, in the structure's order.", "The formation energy is relative to fcc Ir, fcc Au and tetragonal In.", "Our list of phases has no other structure of this formula, so none was compared."], "structure": {"cell": {"a": 5.173, "b": 5.259, "c": 8.262, "beta": 91.36}, "sites": [["Ir", "2e", 0.2481, 0, 0.2795], ["Au", "2e", 0.379, 0.636, 0.835], ["In", "1a", 0, 0.8951, 0], ["In", "1c", 0.5, 0.1896, 0], ["In", "2e", 0.1337, 0.4906, 0.2778], ["In", "2e", 0.2518, 0.015, 0.6079]], "relaxed_in": "r²SCAN", "before_relaxation": {"source": "a calculated one from the Alexandria database", "space_group": "P2", "cell": {"a": 5.26, "b": 5.282, "c": 8.288, "beta": 90.44}, "sites": [["Ir", "2e", 0.2471, 0, 0.2805], ["Au", "2e", 0.3811, 0.6263, 0.8332], ["In", "1a", 0, 0.8912, 0], ["In", "1c", 0.5, 0.1779, 0], ["In", "2e", 0.1293, 0.4918, 0.281], ["In", "2e", 0.2548, 0.0182, 0.6105]]}}, "values": {"formation_energy_eV_per_atom": -0.182, "energy_above_hull_meV_per_atom": 106, "cohesive_energy_eV_per_atom": 3.73, "band_gap_eV": 0.0, "states_at_fermi_level_per_eV_per_atom": 0.33, "unenhanced_sommerfeld_coefficient_mJ_per_K2_per_mol_of_atoms": 0.77, "density_g_per_cm3": 10.84, "volume_Å3_per_atom": 22.47, "magnetic_order": "none", "formation_energy_with_spin_orbit_eV_per_atom": -0.177, "band_gap_with_spin_orbit_eV": 0.0, "states_at_fermi_level_with_spin_orbit_per_eV_per_atom": 0.34, "dimensions_of_bonding": 3, "is_polar": true, "nearest_neighbours_Å": {"Ir–In": 2.65, "Au–In": 2.77}, "neighbours": {"Ir": "7 In at 2.65 to 2.86 Å and 1 Au at 2.89 Å", "Au": "6 In (5 at 2.77 to 2.89 and 1 at 3.27 Å), 1 Ir at 2.89 Å and 1 Au at 2.97 Å", "In1": "2 Ir at 2.67 Å, 2 Au at 2.77 Å and 4 In (2 at 3.02 and 2 at 3.19 Å)", "In2": "4 Au (2 at 2.78 and 2 at 3.27 Å), 2 Ir at 2.86 Å and 4 In (2 at 3.02 and 2 at 3.40 Å)", "In3": "2 Ir at 2.65 and 2.74 Å, 2 Au at 2.81 and 2.89 Å and 3 In (1 at 3.19, 1 at 3.35 and 1 at 3.40 Å)", "In4": "3 Ir (1 at 2.71, 1 at 2.73 and 1 at 2.77 Å), 1 Au at 2.81 Å and 3 In (1 at 3.12, 1 at 3.16 and 1 at 3.35 Å)"}, "lowest_mixture_of_other_formulas": [{"formula": "IrAuIn4", "space_group": "P4/mmm", "share_of_atoms": 0.8, "formation_energy_eV_per_atom": -0.314, "structure_is_from": "Alexandria"}, {"formula": "AuIn", "space_group": "Cmcm", "share_of_atoms": 0.133, "formation_energy_eV_per_atom": -0.28, "structure_is_from": "our own calculations"}, {"formula": "Ir", "share_of_atoms": 0.067}], "energy_above_that_mixture_meV_per_atom": 106}, "notes_on_the_results": {"notes": ["DFT reaches this structure both by itself and after a learned potential has taken the relaxation's first steps. No distortion of lower symmetry was looked for, except any that an order of spins or orbitals brings, so the crystal may be unstable against one.", "No lower state came from starting with parallel or opposed spins."]}, "run_times": {"relaxation_and_ground_state": ["The learned potential PET-MAD, first guess at the structure, which DFT may not use (10 atoms): 13 s on 4 vCPUs (Intel Xeon).", "r²SCAN single point, 5 runs (10 atoms): from 27 s (168 k-points, light settings) to 31 s (150 k-points, light settings) on 4 vCPUs (Intel Xeon), summing to 2.5 min.", "r²SCAN single point, 9 runs: from 10 s (10 atoms, 150 k-points, spin-polarised, light settings) to 48 s (20 atoms, 84 k-points, spin-polarised, light settings) on 16 vCPUs, summing to 3.6 min.", "r²SCAN relaxation, 3 runs (10 atoms): from 20 s (168 k-points, 8 steps) to 30 s (392 k-points, 5 steps) on 16 vCPUs, summing to 77 s.", "r²SCAN single point with band energies (10 atoms, 192 k-points, bands at 285 k-points): 28 s on 16 vCPUs (Intel Xeon).", "r²SCAN single point with density of states (10 atoms, 96 k-points, 768-point k-mesh for the density of states): 22 s on 16 vCPUs (AMD EPYC).", "r²SCAN+SOC single point with density of states (10 atoms, 96 k-points, 768-point k-mesh for the density of states): 88 s on 16 vCPUs (Intel Xeon).", "Together these used 2.1 vCPU-hours."]}}